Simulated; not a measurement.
{"formula": "InS", "space_group": "Pnnm", "property": "spin–orbit splittings at the band edges", "method": {"name": "r²SCAN with spin–orbit coupling", "program": "dft", "known_error": "In our tests on 11 semiconductors with no atom heavier than tellurium, r²SCAN's split-off energies were typically 5% under the measured ones (in Carrier and Wei, arXiv:cond-mat/0403409), while its gaps are usually too narrow, and its spin splittings have had only one test against measurement (Sakano et al., arXiv:1205.3005)."}, "notes": ["The bands, and so the gap, were made self-consistent with spin–orbit coupling, with no atom moved.", "The crystal has an inversion, which with time reversal keeps every level twofold, so no band's spins are split.", "Coordinates of k are in the reciprocal axes of the conventional cell.", "The remaining notes are on the crystal's structure and ground state.", "The gap in r²SCAN is typically 20 to 30% too narrow, by our tests."], "structure": {"cell": {"a": 4.707, "b": 10.658, "c": 3.963}, "sites": [["In", "4g", 0.124, 0.1194, 0], ["S", "4g", 0.042, 0.6553, 0]], "relaxed_in": "r²SCAN", "starting_structure": "a calculated one from the Materials Project"}, "values": {"r²SCAN_gap_without_the_coupling_eV": 1.79, "r²SCAN_gap_with_the_coupling_eV": 1.79, "valence_top_at": "near k = (0.35, 0, 0)", "conduction_bottom_at": "near k = (0, 0.28, 0)", "valence_spin_splitting_meV": 0, "valence_spin_splitting_coefficient_α_eV_Å": 0, "conduction_spin_splitting_meV": 0, "conduction_spin_splitting_coefficient_α_eV_Å": 0}, "measured": ["The measured band gap is 1.9 eV, an indirect gap, at room temperature, by optical measurements, on a single crystal, taken here to be of the form with space group Pnnm (quoted by Kushwaha et al., arXiv:1309.7485, 2013).", "A measured gap includes the effects of vibrations and of spin–orbit coupling, which usually narrow it, and an optical one is lower again by the exciton's binding. Where the gap is indirect, a value that isn't said to be direct or indirect may be the lowest direct gap.", "Measured: band gap 2.07 eV (orthorhombic, 4.2 K).", "Measured: band gap 2.07 eV (β, orthorhombic, indirect)."], "ground_state": {"method": "r²SCAN", "program": "dft", "energy_above_hull_meV_per_atom": 0, "magnetic_order": "none"}, "notes_on_the_results": {"notes": ["Without the coupling, neither edge is a threefold level that lies clear of the other bands, so no split-off energy is given.", "The remaining notes are on the crystal's structure and ground state.", "The crystal's relaxation began in space group P2_1/c with 8 atoms in the primitive cell, and ended within 0.03 Å of the higher symmetry of space group Pnnm."]}, "run_times": {"this_property": ["r²SCAN+SOC single point with band energies (8 atoms, 48 k-points, with a search for the band edges): 75 s on 16 vCPUs (AMD EPYC)."]}}